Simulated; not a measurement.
{"formula": "NaSr3SbO6", "space_group": "R-3c", "property": "phonon spectrum", "method": {"name": "harmonic phonons by finite displacements in r²SCAN", "program": "The DFT code for the forces and phonopy 4.13 for the interpolation, with our own scripts for the force constants and sums", "known_error": "In our tests of r²SCAN on insulators without moments, the highest optical frequency at Γ, without any longitudinal shift, was typically 1.3% from the measured one (91 crystals) and the entropy at 298 K 1.2% (62), with nine in ten within about 6 and 4%, but one soft polar mode was 30% too low."}, "notes": ["The force constants are from frozen waves at 4 distinct wavevectors, on a superlattice that is at least 13 Å across.", "The LO–TO splitting is from Born charges and ε∞ found by perturbation theory with r²SCAN.", "The sums over the modes are given whether or not the crystal survives to each temperature, and leave out anharmonicity and thermal expansion.", "An instability between the calculated wavevectors could be missed, as could a weak one to a uniform strain.", "The Debye temperature is that of a Debye spectrum with the same mean frequency, and can lie far from the usual one, which rests on the sound waves.", "The dispersion's lines are in the reciprocal axes of the conventional cell, and run from Γ up to the wave that doubles the primitive cell. A point with * is interpolated, which is least sure for the lowest branches, and can make a real mode imaginary. At ζ = 0 the longitudinal modes have their shift for that direction.", "Wavevectors q are in the reciprocal axes of the conventional cell.", "The values leave out spin–orbit coupling.", "The remaining notes are on the crystal's structure and ground state.", "The gap in r²SCAN is typically 20 to 30% too narrow, by our tests."], "structure": {"cell": {"a": 9.777, "c": 11.587}, "sites": [["Na", "6a", 0, 0, 0.25], ["Sr", "18e", 0.3511, 0, 0.25], ["Sb", "6b", 0, 0, 0], ["O", "36f", 0.0249, 0.179, 0.4002]], "relaxed_in": "r²SCAN", "starting_structure": "a calculated one from the Materials Project"}, "values": {"has_imaginary_modes": false, "highest_frequency_cm-1": 648, "optical_frequencies_at_gamma_cm-1": [104, 104, 111, 111, 118, 118, 123, 132, 136, 136, 139, 139, 158, 159, 159, 170, 171, 171, 184, 186, 191, 191, 202, 202, 206, 206, 212, 222, 222, 237, 237, 251, 294, 294, 302, 305, 320, 321, 321, 353, 353, 375, 382, 382, 393, 403, 403, 408, 408, 425, 429, 515, 515, 540, 542, 542, 558, 558, 569, 569, 571, 640, 644], "frequencies_at_zone_boundary_cm-1": {"q = (1/2, 0, 1/2)": [74, 74, 81, 81, 105, 105, 118, 118, 123, 123, 129, 129, 137, 137, 145, 145, 151, 151, 165, 165, 180, 180, 186, 186, 193, 193, 203, 203, 217, 217, 228, 228, 232, 232, 282, 282, 305, 305, 314, 314, 318, 318, 362, 362, 373, 373, 394, 394, 400, 400, 423, 423, 440, 440, 515, 515, 530, 530, 558, 558, 564, 564, 616, 616, 644, 644], "q = (0, 1/2, 1)": [83, 88, 92, 95, 104, 105, 107, 110, 117, 117, 119, 127, 137, 146, 149, 154, 155, 165, 167, 174, 180, 185, 188, 190, 194, 196, 196, 198, 199, 200, 208, 217, 236, 255, 273, 289, 298, 304, 307, 316, 321, 323, 352, 371, 372, 378, 383, 387, 393, 407, 415, 435, 436, 454, 483, 505, 543, 548, 554, 555, 563, 573, 605, 627, 644, 647], "q = (0, 0, 3/2)": [92, 92, 104, 104, 104, 104, 122, 122, 122, 122, 136, 136, 136, 136, 142, 142, 152, 152, 168, 168, 182, 182, 182, 182, 192, 192, 192, 192, 206, 206, 224, 224, 224, 224, 298, 298, 310, 310, 310, 310, 317, 317, 362, 362, 362, 362, 387, 387, 410, 410, 410, 410, 449, 449, 505, 505, 505, 505, 579, 579, 595, 595, 595, 595, 648, 648]}, "dispersion_cm-1": {"(ζ, 0, 0)": {"ζ = 0": [0, 0, 0, 104, 107, 111, 111, 118, 118, 123, 132, 136, 139, 139, 139, 158, 159, 159, 170, 171, 174, 184, 186, 191, 202, 202, 203, 206, 212, 222, 222, 237, 237, 244, 251, 295, 295, 302, 305, 320, 321, 323, 353, 375, 382, 382, 393, 396, 403, 403, 408, 425, 429, 460, 515, 515, 540, 542, 546, 558, 558, 569, 571, 640, 644, 644], "ζ = 3/4*": [83, 84, 88, 94, 101, 109, 110, 114, 121, 123, 124, 126, 139, 146, 146, 149, 152, 152, 163, 168, 182, 183, 183, 191, 191, 193, 198, 200, 205, 210, 211, 215, 239, 247, 279, 298, 300, 304, 304, 318, 321, 322, 358, 359, 364, 376, 386, 394, 397, 405, 417, 428, 439, 452, 487, 498, 533, 538, 560, 561, 573, 585, 602, 619, 644, 647], "ζ = 3/2": [83, 88, 92, 95, 104, 105, 107, 110, 117, 117, 119, 127, 137, 146, 149, 154, 155, 165, 167, 174, 180, 185, 188, 190, 194, 196, 196, 198, 199, 200, 208, 217, 236, 255, 273, 289, 298, 304, 307, 316, 321, 323, 352, 371, 372, 378, 383, 387, 393, 407, 415, 435, 436, 454, 483, 505, 543, 548, 554, 555, 563, 573, 605, 627, 644, 647]}, "(ζ, ζ, 0)": {"ζ = 0": [0, 0, 0, 104, 107, 111, 111, 118, 118, 123, 132, 136, 139, 139, 139, 158, 159, 159, 170, 171, 174, 184, 186, 191, 202, 202, 203, 206, 212, 222, 222, 237, 237, 244, 251, 295, 295, 302, 305, 320, 321, 323, 353, 375, 382, 382, 393, 396, 403, 403, 408, 425, 429, 460, 515, 515, 540, 542, 546, 558, 558, 569, 571, 640, 644, 644], "ζ = 1/3*": [69, 69, 95, 99, 101, 108, 112, 115, 118, 124, 125, 128, 135, 138, 138, 149, 157, 162, 169, 175, 178, 184, 189, 190, 191, 195, 198, 199, 207, 210, 214, 225, 236, 250, 281, 283, 295, 304, 305, 317, 321, 323, 358, 363, 374, 383, 385, 391, 394, 407, 413, 429, 443, 449, 489, 510, 540, 544, 554, 558, 563, 571, 597, 631, 643, 647], "ζ = 1/2": [83, 88, 92, 95, 104, 105, 107, 110, 117, 117, 119, 127, 137, 146, 149, 154, 155, 165, 167, 174, 180, 185, 188, 190, 194, 196, 196, 198, 199, 200, 208, 217, 236, 255, 273, 289, 298, 304, 307, 316, 321, 323, 352, 371, 372, 378, 383, 387, 393, 407, 415, 435, 436, 454, 483, 505, 543, 548, 554, 555, 563, 573, 605, 627, 644, 647]}, "(0, 0, ζ)": {"ζ = 0": [0, 0, 0, 104, 104, 111, 115, 118, 118, 123, 132, 136, 136, 139, 139, 159, 159, 170, 171, 171, 177, 184, 186, 191, 191, 202, 202, 206, 206, 212, 222, 222, 237, 237, 251, 295, 295, 302, 305, 321, 321, 340, 353, 353, 382, 382, 393, 403, 403, 408, 408, 425, 429, 448, 515, 515, 542, 542, 558, 558, 569, 569, 571, 637, 640, 644], "ζ = 3/4*": [69, 69, 97, 100, 102, 102, 111, 111, 117, 119, 119, 129, 133, 144, 144, 149, 156, 156, 162, 174, 174, 186, 186, 192, 192, 193, 199, 205, 205, 205, 216, 216, 240, 240, 270, 302, 302, 308, 311, 318, 318, 321, 352, 352, 374, 374, 387, 394, 394, 414, 424, 424, 428, 454, 495, 495, 539, 539, 557, 557, 564, 598, 598, 618, 644, 646], "ζ = 3/2": [92, 92, 104, 104, 104, 104, 122, 122, 122, 122, 136, 136, 136, 136, 142, 142, 152, 152, 168, 168, 182, 182, 182, 182, 192, 192, 192, 192, 206, 206, 224, 224, 224, 224, 298, 298, 310, 310, 310, 310, 317, 317, 362, 362, 362, 362, 387, 387, 410, 410, 410, 410, 449, 449, 505, 505, 505, 505, 579, 579, 595, 595, 595, 595, 648, 648]}}, "density_of_states": {"bin_width_cm-1": 40, "percent_of_modes": [0, 2, 11, 13, 14, 10, 2, 9, 4, 8, 6, 2, 3, 5, 5, 2, 3]}, "mean_frequency_cm-1": 294, "mean_frequency_by_element_cm-1": {"Na": 229, "Sr": 144, "Sb": 244, "O": 388}, "debye_temperature_of_the_mean_frequency_K": 564, "widest_gap_cm-1": 23, "branch_groups": [{"branches": 42, "range_cm-1": [0, 340], "kinetic_energy_percent": {"Sr": 42, "O": 34, "Na": 14}}, {"branches": 12, "range_cm-1": [352, 460], "kinetic_energy_percent": {"O": 87, "Sb": 11}}, {"branches": 12, "range_cm-1": [483, 648], "kinetic_energy_percent": {"O": 95}}], "zero_point_energy_meV_per_atom": 54.7, "vibrational_free_energy_meV_per_atom": {"50 K": 55, "100 K": 53, "200 K": 42, "298 K": 22, "600 K": -77, "1000 K": -264}, "vibrational_entropy_J_per_K_mol_atoms": {"50 K": 1.4, "100 K": 5.9, "200 K": 15.3, "298 K": 22.9, "600 K": 38.6, "1000 K": 50.9}, "isochoric_heat_capacity_J_per_K_mol_atoms": {"50 K": 3.6, "100 K": 9.8, "200 K": 17.2, "298 K": 20.6, "600 K": 23.7, "1000 K": 24.5}, "isochoric_specific_heat_at_298_K_J_per_g_K": 0.45, "mean_on_site_force_constant_N_per_m": {"Na": 79, "Sr": 122, "Sb": 591, "O": 163}, "rms_displacement_along_one_axis_at_298_K_Å": {"Na": 0.098, "Sr": 0.077, "Sb": 0.057, "O": 0.086}, "rms_displacement_along_one_axis_at_0_K_Å": {"Na": 0.06, "Sr": 0.039, "Sb": 0.029, "O": 0.058}, "rms_displacement_by_axis_at_298_K_Å": {"Na": {"c": 0.075, "perpendicular to c": 0.107}, "Sr": {"c": 0.077, "perpendicular to c": 0.078}, "Sb": {"c": 0.057, "perpendicular to c": 0.057}, "O": {"c": 0.081, "perpendicular to c": 0.088}}}, "ground_state": {"method": "r²SCAN", "program": "dft", "energy_above_hull_meV_per_atom": 0, "magnetic_order": "none"}, "notes_on_the_results": {"notes": ["The optical frequencies at Γ are without the shift of the longitudinal modes, which takes none above the highest.", "The zone's boundary is listed only where a wave doubles the cell. The softest mode there has 61% of its kinetic energy on Sr, 18% on Sb and 15% on O, and moves the atoms mostly perpendicular to c."]}, "run_times": {"this_property": ["r²SCAN single point, 15 runs (22 atoms, 32 k-points): 13 to 26 s each on 4 vCPUs (AMD EPYC), summing to 5.9 min.", "r²SCAN single point, 42 runs (44 atoms, 16 k-points): 14 to 21 s each on 16 vCPUs (AMD EPYC), summing to 12 min.", "r²SCAN DFPT permittivity and Born charges with their ground state (22 atoms, 32 k-points, further k-points of its own for the field's response): 14 s on 16 vCPUs (AMD EPYC).", "phonopy, phonon spectrum and thermal properties from given force constants (22 atoms): 3 s on 4 vCPUs (AMD EPYC).", "phonopy, phonon density of states from given force constants (22 atoms): 3 s on 4 vCPUs (AMD EPYC).", "phonopy, phonon dispersion from given force constants (22 atoms): 2 s on 4 vCPUs (AMD EPYC).", "Together these used 3.5 vCPU-hours."]}}